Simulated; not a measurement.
{"formula": "Na3LiAg4Cl8", "space_group": "R-3m", "property": "orbital make-up of the electronic states", "method": {"name": "r²SCAN, with Löwdin's projections of the states", "program": "our DFT code", "known_error": "In our tests on 61 crystals, our DFT code and VASP agreed within 0.05 eV on a centre and 1 point on a share nine times in ten, but another choice of orbitals often changes a share by 10 to 60% of itself, and typically moves a centre by 0.1 eV, or by 0.3 for an early metal's d and 0.7 for a metal's p."}, "notes": ["Our DFT code projects the states on free atoms' orbitals, made orthogonal by Löwdin's method, and our own script averages over energy, so counts and shares are approximate.", "A shell's centre is the mean energy of the middle 80% of its filled states, over all its element's atoms, and its marks are the means around their 10% and 90% points. Its count includes its share of the bonds, so a formally empty shell has one too.", "Energies are from the valence-band top, and states are counted down to −12 eV, or −17 for Cl 3p. A shell may have gaps between its marks, so its centre is a mean and needn't be a level. Weight in a distant band can pull a mark far out, and the centre too.", "The shares of the highest filled and the lowest empty state are means over any states that are degenerate with them. Those within 0.3 eV can differ, since a flatter band nearby can outweigh that state.", "The remaining notes are on the crystal's structure and ground state.", "r²SCAN puts Cu's and Ag's filled d levels too high, so such a compound's gap is typically 1 to 2 eV too narrow, and can close."], "caution": "Some of these results are doubtful; see the notes after them.", "values": {"filled_shells": {"Ag 4d": {"electrons_per_atom": 9.9, "centre_eV": -1.56, "lower_mark_eV": -3.2, "upper_mark_eV": -0.3}, "Cl 3p": {"electrons_per_atom": 5.7, "centre_eV": -2.6, "lower_mark_eV": -3.7, "upper_mark_eV": -0.5}}, "shares_within_0.3_eV_of_the_valence_band_top_percent": {"Ag 4d": 55, "Cl 3p": 43, "the rest": 1}, "shares_within_0.3_eV_of_the_conduction_band_bottom_percent": {"Cl 3p": 6, "the rest": 93}, "shares_of_the_highest_filled_state_percent": {"Ag 4d": 54, "Cl 3p": 44, "the rest": 1}, "shares_of_the_lowest_empty_state_percent": {"Cl 3p": 3, "the rest": 97}}, "structure": {"cell": {"a": 7.854, "c": 19.014}, "sites": [["Na", "9d", 0.5, 0, 0.5], ["Li", "3b", 0, 0, 0.5], ["Ag", "3a", 0, 0, 0], ["Ag", "9e", 0.5, 0, 0], ["Cl", "6c", 0, 0, 0.2502], ["Cl", "18h", 0.1627, 0.8373, 0.5815]], "relaxed_in": "r²SCAN", "starting_structure": "a calculated one from the Alexandria database"}, "ground_state": {"method": "r²SCAN", "program": "our DFT code", "energy_above_hull_meV_per_atom": 18, "magnetic_order": "none"}, "notes_on_the_results": {"notes": ["The rest of the states lies in shells that aren't named, such as most elements' outer s, or in no orbital, as between the atoms. At the conduction-band bottom it is so large that the named shells are a poor description. Most metals' empty p shells aren't projected on, so their neighbours' counts and shares take in part of that weight.", "The remaining notes are on the crystal's structure and ground state.", "The crystal's relaxation began in space group C2/m with 16 atoms in the primitive cell, and ended within 0.03 Å of the higher symmetry of space group R-3m."]}, "run_times": {"this_property": ["Our DFT code, r²SCAN single point with density of states (16 atoms, 4×4×4 k-mesh, 9×9×9 k-mesh for the density of states): 55 s on 16 vCPUs (Intel Xeon)."]}}